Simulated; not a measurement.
{"formula": "CuZnS2", "space_group": "P-4m2", "property": "band gap", "method": {"name": "HSE06, without phonons or spin–orbit coupling", "program": "dft", "known_error": "In our tests HSE06 left no gap in two magnets that are measured to have one of about 1 eV or more."}, "notes": ["The calculation keeps the crystal's symmetry, so it could miss a gap that needs orbitals or charges to order, or atoms to pair."], "caution": "Some of these results are doubtful; see the notes after them.", "values": {"band_gap_eV": 0.0, "sizes_of_the_largest_moments_within_atomic_spheres_μB": {"Cu": 0.34, "S": 0.18}}, "structure": {"cell": {"a": 3.688, "c": 5.407}, "sites": [["Cu", "1a", 0, 0, 0], ["Zn", "1c", 0.5, 0.5, 0.5], ["S", "2g", 0, 0.5, 0.2423]], "relaxed_in": "r²SCAN", "starting_structure": "a calculated one from the Alexandria database"}, "ground_state": {"method": "r²SCAN", "program": "dft", "energy_above_hull_meV_per_atom": 64, "band_gap_eV": 0.0, "magnetic_order": "ferromagnetic", "kind_of_order_is_decided_in_this_method": false}, "notes_on_the_results": {"notes": ["Neither spin has a gap at the Fermi level in HSE06.", "HSE06's run for the gap ends with other moments than the ground state's: the net moment per formula unit goes from 0.13 to 0.86 μB.", "The remaining notes are on the crystal's structure and ground state.", "Another structure of this formula, one from Alexandria in space group R3m, lies 17 meV per atom below the crystal.", "The magnetic order is undecided, since the lowest states are too close to rank with confidence. DFT often gives a metal weak moments that the real one lacks, so this one's may not be real."]}, "run_times": {"this_property": ["HSE06 single point with band energies (4 atoms, 216 k-points, bands at 6 k-points, spin-polarised): 24 s on 16 vCPUs (AMD EPYC).", "PBEsol+U single point (4 atoms, 32 k-points, spin-polarised): 3 s on 4 vCPUs (Intel Xeon).", "HSE06 single point (4 atoms, 216 k-points, spin-polarised): 20 s on 16 vCPUs (AMD EPYC).", "Together these used 12 vCPU-minutes."]}}